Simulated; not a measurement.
{"formula": "BiNbO4", "space_group": "Pnna", "property": "relaxed structure and ground state", "method": {"name": "HSEsol", "program": "dft", "in_general": "The crystal is relaxed with density functional theory in a plane-wave PAW code, using HSEsol, a hybrid of PBEsol with a quarter of exact exchange at short range, with spin. DFT starts from a learned potential's guess (PET-MAD or PET-OMat) where that lies near the starting structure, and from the starting structure too where the guess goes far. A few collinear magnetic orders are tried wherever a moment survives, and the relaxation keeps the starting symmetry unless such an order lowers it. All this is at 0 K, for perfectly ordered crystals, without zero-point energy, spin–orbit coupling, a Hubbard U or long-range dispersion forces. Here r²SCAN relaxes each crystal first and searches its magnetic orders. HSEsol then relaxes it again on a coarser k-mesh, and its energy is corrected to the usual mesh by the change that r²SCAN shows between the two. In HSE06, where we tested it, that leaves an error of about 2 meV per atom in an insulator, and up to 20 in a metal. Where both functionals give a crystal no moments and a gap of over 0.15 eV, and r²SCAN shows that the coarser mesh displaces its structure, that is corrected in the same way.", "caveats": ["Spin–orbit coupling, which is left out, may narrow this gap. In our tests on 266 insulators with bismuth, pooled over methods from PBE and r²SCAN to hybrids and G₀W₀, it took 0.45 eV off the gap in the median, and up to 1.7.", "HSEsol keeps HSE06's screening length, which HSE06's authors chose partly by its agreement with 13 solids' measured band gaps, and this crystal may have been among them."]}, "values": {"volume_Å3_per_atom": 13.54, "density_g_per_cm3": 7.48, "formation_energy_eV_per_atom": -2.208, "band_gap_eV": 4.27, "least_direct_gap_eV": 4.41, "magnetic_order": "none"}, "structure": {"cell": {"a": 5.637, "b": 11.627, "c": 4.957}, "sites": [["Bi", "4c", 0.25, 0, 0.2194], ["Nb", "4d", 0.648, 0.25, 0.25], ["O", "8e", 0.0822, 0.0984, 0.9146], ["O", "8e", 0.1444, 0.6945, 0.0055]], "relaxed_in": "HSEsol", "starting_structure": "a measured one from the Crystallography Open Database", "before_relaxation": {"space_group": "Pnna", "cell": {"a": 5.683, "b": 11.717, "c": 4.985}, "sites": [["Bi", "4c", 0.25, 0, 0.2186], ["Nb", "4d", 0.6502, 0.25, 0.25], ["O", "8e", 0.083, 0.097, 0.907], ["O", "8e", 0.145, 0.686, 0.005]]}}, "measured": ["Measured at an unlisted temperature: a = 5.683 Å, b = 11.717 Å and c = 4.985 Å (Lee et al., Journal of Solid State Chemistry 174, 310, 2003; COD 1532718). The relaxed volume is 2.1% smaller. In the measured cell, the relaxed fractional coordinates put every atom within 0.10 Å of its measured place."], "notes_on_the_results": {"notes": ["Relaxed BiNbO₄: space group Pnna, 24 atoms in the primitive cell, 13.54 Å³ per atom, 7.48 g/cm³", "Neighbours: Bi has 6 O (2 at 2.12, 2 at 2.29 and 2 at 2.71 Å). Nb has 6 O (2 at 1.84, 2 at 1.98 and 2 at 2.15 Å) [NbO₆ octahedron, uneven bonds, angles 80 to 101°]. O1 has 1 Nb at 1.98 Å and 2 Bi at 2.12 and 2.29 Å. O2 has 2 Nb at 1.84 and 2.15 Å (140° apart) and 1 Bi at 2.71 Å. The shortest Bi–Bi distance is 3.56 Å, Bi–Nb 3.68 Å and Nb–Nb 3.75 Å.", "Formation energy: −2.208 eV per atom, from rhombohedral Bi (space group R-3m), bcc Nb (space group Im-3m) and O₂ molecules.", "Magnetism: no moments.", "r²SCAN had relaxed the crystal to 14.00 Å³ per atom.", "Band gap (HSEsol): 4.27 eV, indirect, from a point near k = (0, 0, 0.24) to a point near k = (0.22, 0, 0). The least direct gap is 4.41 eV, at a point near k = (0.08, 0, 0). Spin–orbit coupling, which is left out, may narrow this gap. In our tests on 266 insulators with bismuth, pooled over methods from PBE and r²SCAN to hybrids and G₀W₀, it took 0.45 eV off the gap in the median, and up to 1.7. On this structure r²SCAN's gap is 3.55 eV, and its least direct gap is 3.63 eV. Here k is in the reciprocal axes of the conventional cell."]}, "run_times": {"this_calculation": ["r²SCAN single point, 3 runs (24 atoms): from 12 s (8 k-points) to 75 s (24 k-points, spin-polarised) on 4 vCPUs (Intel Xeon), summing to 2.0 min.", "r²SCAN single point (24 atoms, 120 k-points): 12 s on 16 vCPUs (Intel Xeon).", "r²SCAN relaxation (24 atoms, 24 k-points, 7 steps): 15 s on 16 vCPUs (Intel Xeon).", "HSEsol relaxation (24 atoms, 8 k-points, 8 steps): 3.9 min on 16 vCPUs (Intel Xeon).", "r²SCAN single point with band energies, 2 runs (24 atoms, 36 k-points): 6 s (bands at 27 k-points) and 13 s (bands at 72 k-points) on 16 vCPUs (AMD EPYC).", "r²SCAN single point with band energies (24 atoms, 36 k-points, bands at 16 k-points): 25 s on 4 vCPUs (Intel Xeon).", "HSEsol single point with band energies (24 atoms, 18 k-points, bands at 5 k-points): 2.6 min on 16 vCPUs (AMD EPYC).", "Together these used 2.1 vCPU-hours."]}}